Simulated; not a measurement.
{"what": "Modifying a surface, as before an etch: added I, on bare Ru(10-10)", "coverage": "12 I atoms in the cell, which is 13.1 per nm², or 3/2 for each (1×1) cell of the unreconstructed face", "series": "The coverage changes, through 1, 2, 4, 6, 8 and 12 in the cell.", "method": "Plane-wave PAW DFT in our DFT code, with a smooth cutoff centred on 570 eV, a shifted 3×4 mesh, a dipole correction, and Gaussian smearing of 0.2 eV, extrapolated to zero. Slabs and gases were relaxed in r²SCAN+rVV10. RPBE and rev-vdW-DF2 are single points on the r²SCAN+rVV10 structures and lattice, and of those only rev-vdW-DF2 has dispersion. The cell keeps the untreated lattice, so a modified layer can be strained. Energies have no zero-point, thermal or spin–orbit terms, and none is a barrier. Each slab's energy had a search for lower electronic states, spin-polarised ones included. Each gas is the lowest of a few shapes, in each functional's own lowest spin, which needn't be the measured ground state.", "starting_surface": "Ru₆₄, over 91.7 Å². The slab was cut from the bulk crystal, with 8 atomic layers. The lowest 2 are held at the bulk's places.", "search": "Basin hopping with short anneals, on the learned potentials PET-MAD-XS and PET-MAD-S (1.6), which have no spin, tried 13,807 structures, with the added atoms on the surface, in its bonds and beneath it. From the lowest, 200 more were tried on another learned potential. The lowest structures with other added elements were also tried here, first on a learned potential. The structure shown was missed by this coverage's own search, and made from the lowest with another element in the added one's place. The surface's own atoms could move, but none was added or lost. A structure didn't count if a molecule had come off, if two like added atoms had bonded, if one lay among the held atoms, or if it stood over 6 Å above the starting top. DFT calculated 21 of them and relaxed 3, with PET-MAD-S choosing the optimiser's steps. The lowest in this cell needn't be the real surface's form, nor one that it can reach.", "known_errors": "This kind's check against measurements passed for structures, and missed for energies and levels. In r²SCAN+rVV10, 25 bond lengths of adatoms on metals, Si and Ge were off by a mean 1.3% (0.03 Å), and the commonest site was right in all 30 layers, though for I on Ni(100) the lowest structure was a rebuilt one, and not the measured overlayer. It overbound H, O, Cl and I on metals by a mean 12% of the bond to the free atom (0.41 eV in 14 cases, against a mark of 8%), and by 28% in the four with a halogen. On those 14, rev-vdW-DF2 erred by 12% and RPBE by 5%. They take the lowest calculated coverage, which can be below the measured one. In r²SCAN+rVV10, eight changes of a work function, ionisation energy or electron affinity were off by a mean 38% (0.51 eV, against a mark of 25%), and 11 of 12 measured signs were right. The largest error was 87% (2.6 eV), for O on diamond, where the search found a rebuilt layer that the real surface needn't have. Against nine measured enthalpies of reactions among main-group gases, the bare electronic energies were off by a mean 2% (0.16 eV) in r²SCAN+rVV10, 8% in RPBE, 5% in rev-vdW-DF2 and 2% in HSE06. Against four of tungsten's fluorides, which also lack spin–orbit coupling, r²SCAN+rVV10 overbound by a mean 7% (0.9 eV). Removal energies haven't been checked against measurements, and aren't etch rates. They can jump by several eV between coverages, with how well the hole heals. Of about 1,600 whose remaining atoms another calculation also reached, a fifth were over 10% lower with the rest in its lowest known form. RPBE's removal energies can be far below the others'. In one test each on Si, TiN and HfO₂, relaxing the slabs in RPBE at its own volume raised them by 1, 5 and 19% (up to 0.65 eV), which closed under a fifth of that difference. A second search, twice as hard and from another seed, ended over 0.05 eV a cell above or below the first in 3 of 78 plain overlayers, and in 33 of 76 rebuilt layers. Those 33 differed by a median 3% of the mean reaction energy (0.04 eV), and four by over 10%. On the same structures and one k-point, VASP differed from our DFT code by a mean 0.7% in both 173 reaction energies (0.01 eV) and 100 removal energies (0.03 eV). Lower structures can still have been missed. A rebuilt layer's shift of levels depends on the structure that its search ended in, which all the methods share. In 76 such layers a second search moved it by a mean 22% (0.24 eV) in r²SCAN+rVV10, and by up to 2 eV, with a change of sign. It moved 78 plain overlayers' shifts by a mean 4%, and seven of those by 0.05 to 0.5 eV.", "doubts": ["Some of these results are doubtful; see the notes after them."], "lowest_structure_in_r²SCAN+rVV10": "Back bonds broken in the cell: 8. Added atoms that lie beneath a neighbour: 1. Atoms other than H, N, O, S and halogens that lie over 1.2 Å from the starting places that they best match: 1 Ru (up to 5.1 Å; 1 lifted by over 1.5 Å, and at most 4.8). Of the added I, 5 pairs lie only 3.24 to 3.33 Å apart, against 2.67 in I₂(g). That is beyond our limit for a bond, and they may be partly bonded or only crowded.", "reaction_energies_eV (negative is downhill)": [{"reaction": "1/2 I₂(g) → I(surface)", "mean_from_the_starting_surface": {"r²SCAN+rVV10": -1.36, "RPBE": -0.6, "rev-vdW-DF2": -1.21}, "methods_on_its_sign": "they agree", "mean_from_8_to_12_in_the_cell": {"r²SCAN+rVV10": 0.13, "RPBE": 0.63, "rev-vdW-DF2": 0.24}}, {"reaction": "I(g) → I(surface)", "mean_from_the_starting_surface": {"r²SCAN+rVV10": -2.41, "RPBE": -1.6, "rev-vdW-DF2": -2.33}, "methods_on_its_sign": "they agree"}, {"reaction": "HI(g) → I(surface) + 1/2 H₂(g)", "mean_from_the_starting_surface": {"r²SCAN+rVV10": -1.31, "RPBE": -0.56, "rev-vdW-DF2": -1.2}, "methods_on_its_sign": "they agree"}], "taking_off_an_atom": {"about": "The energy to take one atom of the surface into the gas, alone or with ligands from within 5 Å. PET-MAD-S ranked up to 12 unlike atoms that have enough within that reach, mostly with only their own and the nearest others, and DFT relaxed what the easiest of those left behind. That had no further search, so each value is an upper bound on its reaction's energy in this cell. A lone atom was taken from a modified site. Bonds and moves are net changes, since a like atom can drop into the hole. Only these products were tried.", "from_this_surface": [{"leaves_as": "RuI₄(g)", "its_unpaired_electrons_in_r²SCAN+rVV10": 0, "energy_eV": {"r²SCAN+rVV10": 1.22, "RPBE": -0.78, "rev-vdW-DF2": 0.89}, "methods_on_the_sign": "they disagree, though the two with dispersion agree", "bonds_cut": {"Ru–I": 1}, "its_ligands": "It had 4 of its 4 ligands already.", "atoms_tried": 1, "largest_move_of_the_rest_Å": 0.24, "doubts": ["Some of these results are doubtful; see the notes after them."], "notes_on_the_results": {"doubts": ["It's magnetic in r²SCAN+rVV10 (7.1 μB over all atoms) but hardly or not at all in RPBE, so that may be r²SCAN's known excess of magnetism."]}}], "from_the_starting_surface": [{"leaves_as": "Ru(g)", "its_unpaired_electrons_in_r²SCAN+rVV10": 4, "energy_eV": {"r²SCAN+rVV10": 7.91, "RPBE": 6.92, "rev-vdW-DF2": 8.22}, "methods_on_the_sign": "they agree", "bonds_cut": {"Ru–Ru": 8}, "atoms_tried": 3, "largest_move_of_the_rest_Å": 0.07, "doubts": ["Some of these results are doubtful; see the notes after them."], "notes_on_the_results": {"doubts": ["It's magnetic in r²SCAN+rVV10 (13.0 μB over all atoms) but hardly or not at all in RPBE, so that may be r²SCAN's known excess of magnetism.", "In r²SCAN+rVV10 the program warned of: unconfirmed state.", "In RPBE the program warned of: unconfirmed state.", "In rev-vdW-DF2 the program warned of: unconfirmed state."]}}], "gave_no_value": ["RuI₃"]}, "the_modified_layer": {"about": "All in r²SCAN+rVV10, as means over each group. For the surface's own atoms, two numbers are the values before and after the modification. Bonds are judged by distance. A back bond joins two of the starting surface's atoms, other than H and terminal groups, and counts as broken once it's 25% longer or another atom has gone into it. ICOHP (more negative for a stronger covalent bond, and not a bond energy) and the bond order ICOBI come from our DFT code's own, still provisional projection, and compare only between bonds of the same elements. Bader's charges are left out where their basins are in doubt. Löwdin's depend on the projection, and show only trends.", "added_atoms": [{"atoms": "4 I, bonded to 3 Ru", "height_over_those_Å": 2.16, "Bader_charge_e": -0.06, "Löwdin_charge_e": 0.17, "I–Ru": {"length_Å": 2.701, "range_Å": [2.63, 2.85], "ICOHP_eV": -1.83, "ICOBI": 0.32}}, {"atoms": "4 I, bonded to 1 Ru", "height_over_those_Å": 0.38, "Bader_charge_e": -0.3, "Löwdin_charge_e": -0.24, "I–Ru": {"length_Å": 2.653, "range_Å": [2.6, 2.71], "ICOHP_eV": -2.65, "ICOBI": 0.65}}, {"atoms": "3 I, bonded to 2 Ru", "height_over_those_Å": 2.09, "Bader_charge_e": -0.11, "Löwdin_charge_e": 0.07, "I–Ru": {"length_Å": 2.66, "range_Å": [2.57, 2.69], "ICOHP_eV": -2.08, "ICOBI": 0.37}}, {"atoms": "1 I, bonded to 2 Ru, with at least one of those over 0.6 Å above it", "height_over_those_Å": -0.43, "Bader_charge_e": -0.14, "Löwdin_charge_e": 0.06, "I–Ru": {"length_Å": 2.71, "range_Å": [2.6, 2.82], "ICOHP_eV": -1.98, "ICOBI": 0.36}}], "lowest_and_highest_added_atom_over_the_starting_top_Å": [1.78, 5.46], "mean_distance_to_the_nearest_like_added_atom_Å": {"I": 3.38}, "the_surface's_atoms": [{"atoms": "5 Ru, bonded to 1 I of the added atoms", "rise_Å": -0.03, "Bader_charge_e": [-0.03, 0.07], "change_of_Löwdin_charge_e": 0.07, "back_bonds_an_atom": {"before": 10.0, "kept": 9.4, "broken": 0.6}, "kept_back_bonds": {"to": "Ru", "length_Å": [2.644, 2.646], "ICOHP_eV": [-1.55, -1.56], "ICOBI": [0.333, 0.33]}}, {"atoms": "7 Ru, bonded to 2 I of the added atoms", "rise_Å": 0.05, "Bader_charge_e": [-0.04, 0.06], "change_of_Löwdin_charge_e": 0.0, "size_of_the_Hirshfeld_moment_μB": [0.75, 0.02], "back_bonds_an_atom": {"before": 8.0, "kept": 7.7, "broken": 0.3}, "kept_back_bonds": {"to": "Ru", "length_Å": [2.624, 2.648], "ICOHP_eV": [-1.65, -1.54], "ICOBI": [0.388, 0.339]}}, {"atoms": "1 lifted Ru, bonded to 5 I of the added atoms", "rise_Å": 4.79, "Bader_charge_e": [-0.04, 0.61], "change_of_Löwdin_charge_e": 0.41, "size_of_the_Hirshfeld_moment_μB": [0.75, 2.09], "back_bonds_an_atom": {"before": 8.0, "kept": 0.0, "broken": 8.0}}], "broken_back_bonds_in_the_cell": 8, "the_cell's_net_and_summed_absolute_moments_μB": {"before": [-0.0, 13.8], "after": [-2.34, 10.1], "note": "6.3 of that last sum lies on the held atoms at the slab's back, and not in the modified layer."}}, "levels_eV": {"work_function_before_and_after": {"r²SCAN+rVV10": [4.86, 5.77], "RPBE": [4.57, 5.5], "rev-vdW-DF2": [5.01, 5.76]}, "its_change": {"r²SCAN+rVV10": 0.91, "RPBE": 0.93, "rev-vdW-DF2": 0.75}}, "other_structures": {"others_that_r²SCAN+rVV10_relaxed_to_within_0.01_to_0.2_eV_a_cell": 0, "some_with_other_sites_or_bonds (which needn't be the next lowest)": [{"r²SCAN+rVV10_energy_above_this_one_eV_a_cell": 0.43, "added_atoms": "4 I bonded to 1 Ru; 2 I bonded to 2 Ru, with at least one of those over 0.6 Å above it; 2 I bonded to 3 Ru; 2 I bonded to 4 Ru; 1 I bonded to 2 Ru; 1 I bonded to 4 Ru, with at least one of those over 0.6 Å above it. Broken bonds of the surface's own: 13. New ones: 1."}]}, "structure": {"about": "Relaxed in r²SCAN+rVV10, in Cartesian Å, and without its 32 deepest atoms.", "cell": [[10.788, 0.0, 0.0], [0.0, 8.504, 0.0], [0.0, 0.0, 27.0]], "added": ["I 9.85 1.57 15.10", "I 9.30 6.63 14.86", "I 1.48 4.30 14.66", "I 6.90 3.81 14.60", "I 4.06 4.22 11.78", "I 4.08 0.04 11.74", "I 9.43 0.15 11.62", "I 9.41 4.22 11.62", "I 1.33 6.21 11.60", "I 1.36 1.96 11.59", "I 6.76 6.14 11.58", "I 6.81 2.03 11.42"], "others": ["Ru 9.59 4.07 14.43", "Ru 2.71 7.44 9.71", "Ru 8.09 7.43 9.70", "Ru 5.39 7.44 9.70", "Ru 10.78 7.43 9.68", "Ru 2.72 3.20 9.68", "Ru 0.02 3.20 9.68", "Ru 5.35 3.21 9.66", "Ru 1.36 1.06 8.95", "Ru 1.36 5.32 8.94", "Ru 4.04 1.07 8.94", "Ru 9.39 5.29 8.92", "Ru 4.03 5.33 8.92", "Ru 6.79 1.09 8.92", "Ru 9.41 1.06 8.92", "Ru 6.77 5.31 8.92", "Ru 6.75 7.44 7.43", "Ru 9.43 7.44 7.42", "Ru 1.35 7.45 7.42", "Ru 4.04 7.44 7.41", "Ru 1.35 3.19 7.40", "Ru 9.43 3.19 7.40", "Ru 6.75 3.19 7.40", "Ru 4.04 3.19 7.39", "Ru 0.00 1.06 6.66", "Ru 0.00 5.31 6.66", "Ru 8.10 1.06 6.66", "Ru 8.09 5.31 6.66", "Ru 5.39 5.31 6.66", "Ru 5.39 1.06 6.66", "Ru 2.70 1.06 6.65", "Ru 2.70 5.32 6.65"]}, "notes_on_the_results": {"doubts": ["It's magnetic in r²SCAN+rVV10 (10.1 μB over all atoms) but hardly or not at all in rev-vdW-DF2, so that may be r²SCAN's known excess of magnetism.", "In r²SCAN+rVV10 the program warned of: unconfirmed state.", "In RPBE the program warned of: unconfirmed state.", "In rev-vdW-DF2 the program warned of: unconfirmed state.", "Of the starting surface: It's magnetic in r²SCAN+rVV10 (13.8 μB over all atoms) but hardly or not at all in RPBE, so that may be r²SCAN's known excess of magnetism."]}, "run_times": ["r²SCAN+rVV10 relaxation of the starting surface in our DFT code, with other functionals' single points (64 atoms): 5,924 s on 16 vCPUs (AMD EPYC).", "r²SCAN+rVV10 relaxations of a gas in our DFT code, with other functionals' single points, 6 runs (1 to 5 atoms): 29 to 1,582 s each on 8 vCPUs (AMD EPYC).", "relaxations with the treatment undone, on the learned potential PET-MAD-S (1.6): 20 s on 32 vCPUs (Intel Xeon 6975P-C).", "r²SCAN+rVV10 relaxations of the surfaces that products leave behind, in our DFT code, with other functionals' single points, 3 runs (63 to 72 atoms): 1,153 to 3,353 s each on 32 vCPUs (AMD EPYC, AMD EPYC 9755, Intel Xeon).", "basin hopping on the learned potentials PET-MAD-XS and PET-MAD-S (1.6), 2 runs (76 atoms): 1,252 to 1,397 s each on 16 vCPUs (AMD EPYC, Intel Xeon).", "random changes to structures, with no calculation: 8 s on 4 vCPUs (Intel Xeon).", "relaxations with a learned potential, and not DFT, 4 runs (76 atoms): 1 to 23 s each on one shared H100.", "r²SCAN+rVV10 relaxations of a coverage's candidates in our DFT code, with other functionals' single points, 2 runs (76 atoms): 2,510 to 10,557 s each on 32 vCPUs (AMD EPYC)."]}